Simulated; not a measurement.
{"series": "A free film of monoclinic (P2₁/c) HfO2 with (-111) faces, 6 layers of cations thick, at its crystal's own lattice, with both faces ended alike, doped with 1 × (2 Y for Hf and 1 O vacancy) in the cell", "what_changes": "the ending", "about": "These values are gathered from the members' own records, and the series may have further members that aren't given here. A pair of members is compared in the methods that have both. The methods disagree on it if two put it in opposite orders, each by more than any stated margin, and it's otherwise too close to tell if one is within that margin. Signs are counted likewise. A percentage is null where the mean size is within the margin. Agreement between methods doesn't show that they're right.", "quantities": [{"quantity": "the segregation energy from the middle to the top layer, in eV for each atom of the first-named dopant", "methods_and_checks": ["Single points, in VASP unless another code is named, on r²SCAN+rVV10 structures that the learned potential PET-MAD searched, at 0 K with static nuclei. One-shot HSE06 is HSE06's energy and levels on r²SCAN+rVV10's orbitals, without self-consistency. Each member is in the lowest form that was found to keep its phase and its dopants' depth, and their sites in those needn't be alike. r²SCAN+rVV10's segregation energies, against 4 estimated from annealed surfaces (Y in ZrO2 and Al2O3, Ca in MgO and Mg in Al2O3): 143% off on average (our mark is 50%), and 3 are too large in size; 4 of 4 have the right sign. This missed our marks. Their trends across dopants, and the solution energies, are unchecked. A search with twice the effort, from another seed, found a lower form, by over 0.05 eV a cell, in 3 of 35 of the dopants' depths that keep their phase. The largest gain was 1.05 eV a cell, or 70% of their mean solution energy."], "members": [{"member": "bare", "note": "Its record lists doubts. With the dopants in the second layer, the O vacancy has ended at or partly at the top face, so the values there include its own segregation.", "r²SCAN+rVV10": -1.236, "r²SCAN": -1.195, "PBEsol": -1.124, "LDA": -1.164, "one-shot HSE06": -1.155}, {"member": "2 × (H2O taken up) on each face", "note": "Its record lists doubts.", "r²SCAN+rVV10": -0.987, "r²SCAN": -0.962, "PBEsol": -0.864, "LDA": -0.868, "one-shot HSE06": -0.945}], "agreement": {"margin": 0.03, "all methods": {"on_each_member's_sign": {"agree": 2, "disagree": 0}, "on_each_pair's_order": {"agree": 1, "disagree": 0}}, "r²SCAN against r²SCAN+rVV10": {"on_each_member's_sign": {"agree": 2, "disagree": 0}, "on_each_pair's_order": {"agree": 1, "disagree": 0}, "mean_difference": 0.033, "mean_absolute_difference_as_percent_of_the_mean_size": 3.0, "mean_absolute_difference_in_changes_between_members_as_percent_of_their_mean_size": 6.4}, "PBEsol against r²SCAN+rVV10": {"on_each_member's_sign": {"agree": 2, "disagree": 0}, "on_each_pair's_order": {"agree": 1, "disagree": 0}, "mean_difference": 0.117, "mean_absolute_difference_as_percent_of_the_mean_size": 10.6, "mean_absolute_difference_in_changes_between_members_as_percent_of_their_mean_size": 4.4}, "LDA against r²SCAN+rVV10": {"on_each_member's_sign": {"agree": 2, "disagree": 0}, "on_each_pair's_order": {"agree": 1, "disagree": 0}, "mean_difference": 0.0955, "mean_absolute_difference_as_percent_of_the_mean_size": 8.6, "mean_absolute_difference_in_changes_between_members_as_percent_of_their_mean_size": 18.9}, "one-shot HSE06 against r²SCAN+rVV10": {"on_each_member's_sign": {"agree": 2, "disagree": 0}, "on_each_pair's_order": {"agree": 1, "disagree": 0}, "mean_difference": 0.0615, "mean_absolute_difference_as_percent_of_the_mean_size": 5.5, "mean_absolute_difference_in_changes_between_members_as_percent_of_their_mean_size": 15.7}}}, {"quantity": "the segregation energy from the middle to the second layer, in eV for each atom of the first-named dopant", "methods_and_checks": ["Single points, in VASP unless another code is named, on r²SCAN+rVV10 structures that the learned potential PET-MAD searched, at 0 K with static nuclei. One-shot HSE06 is HSE06's energy and levels on r²SCAN+rVV10's orbitals, without self-consistency. Each member is in the lowest form that was found to keep its phase and its dopants' depth, and their sites in those needn't be alike. r²SCAN+rVV10's segregation energies, against 4 estimated from annealed surfaces (Y in ZrO2 and Al2O3, Ca in MgO and Mg in Al2O3): 143% off on average (our mark is 50%), and 3 are too large in size; 4 of 4 have the right sign. This missed our marks. Their trends across dopants, and the solution energies, are unchecked. A search with twice the effort, from another seed, found a lower form, by over 0.05 eV a cell, in 3 of 35 of the dopants' depths that keep their phase. The largest gain was 1.05 eV a cell, or 70% of their mean solution energy."], "members": [{"member": "bare", "note": "Its record lists doubts. With the dopants in the second layer, the O vacancy has ended at or partly at the top face, so the values there include its own segregation.", "r²SCAN+rVV10": -0.535, "r²SCAN": -0.509, "PBEsol": -0.505, "LDA": -0.572, "one-shot HSE06": -0.512}, {"member": "2 × (H2O taken up) on each face", "note": "Its record lists doubts.", "r²SCAN+rVV10": -0.206, "r²SCAN": -0.201, "PBEsol": -0.189, "LDA": -0.206, "one-shot HSE06": -0.196}], "agreement": {"margin": 0.03, "all methods": {"on_each_member's_sign": {"agree": 2, "disagree": 0}, "on_each_pair's_order": {"agree": 1, "disagree": 0}}, "r²SCAN against r²SCAN+rVV10": {"on_each_member's_sign": {"agree": 2, "disagree": 0}, "on_each_pair's_order": {"agree": 1, "disagree": 0}, "mean_difference": 0.0155, "mean_absolute_difference_as_percent_of_the_mean_size": 4.2, "mean_absolute_difference_in_changes_between_members_as_percent_of_their_mean_size": 6.4}, "PBEsol against r²SCAN+rVV10": {"on_each_member's_sign": {"agree": 2, "disagree": 0}, "on_each_pair's_order": {"agree": 1, "disagree": 0}, "mean_difference": 0.0235, "mean_absolute_difference_as_percent_of_the_mean_size": 6.3, "mean_absolute_difference_in_changes_between_members_as_percent_of_their_mean_size": 4.0}, "LDA against r²SCAN+rVV10": {"on_each_member's_sign": {"agree": 2, "disagree": 0}, "on_each_pair's_order": {"agree": 1, "disagree": 0}, "mean_difference": -0.0185, "mean_absolute_difference_as_percent_of_the_mean_size": 5.0, "mean_absolute_difference_in_changes_between_members_as_percent_of_their_mean_size": 11.2}, "one-shot HSE06 against r²SCAN+rVV10": {"on_each_member's_sign": {"agree": 2, "disagree": 0}, "on_each_pair's_order": {"agree": 1, "disagree": 0}, "mean_difference": 0.0165, "mean_absolute_difference_as_percent_of_the_mean_size": 4.5, "mean_absolute_difference_in_changes_between_members_as_percent_of_their_mean_size": 4.0}}}, {"quantity": "the segregation energy from the second to the top layer, in eV for each atom of the first-named dopant", "methods_and_checks": ["Single points, in VASP unless another code is named, on r²SCAN+rVV10 structures that the learned potential PET-MAD searched, at 0 K with static nuclei. One-shot HSE06 is HSE06's energy and levels on r²SCAN+rVV10's orbitals, without self-consistency. Each member is in the lowest form that was found to keep its phase and its dopants' depth, and their sites in those needn't be alike. r²SCAN+rVV10's segregation energies, against 4 estimated from annealed surfaces (Y in ZrO2 and Al2O3, Ca in MgO and Mg in Al2O3): 143% off on average (our mark is 50%), and 3 are too large in size; 4 of 4 have the right sign. This missed our marks. Their trends across dopants, and the solution energies, are unchecked. A search with twice the effort, from another seed, found a lower form, by over 0.05 eV a cell, in 3 of 35 of the dopants' depths that keep their phase. The largest gain was 1.05 eV a cell, or 70% of their mean solution energy."], "members": [{"member": "bare", "note": "Its record lists doubts. With the dopants in the second layer, the O vacancy has ended at or partly at the top face, so the values there include its own segregation.", "r²SCAN+rVV10": -0.7, "r²SCAN": -0.686, "PBEsol": -0.619, "LDA": -0.593, "one-shot HSE06": -0.643}, {"member": "2 × (H2O taken up) on each face", "note": "Its record lists doubts.", "r²SCAN+rVV10": -0.78, "r²SCAN": -0.761, "PBEsol": -0.675, "LDA": -0.662, "one-shot HSE06": -0.748}], "agreement": {"margin": 0.03, "all methods": {"on_each_member's_sign": {"agree": 2, "disagree": 0}, "on_each_pair's_order": {"agree": 1, "disagree": 0}}, "r²SCAN against r²SCAN+rVV10": {"on_each_member's_sign": {"agree": 2, "disagree": 0}, "on_each_pair's_order": {"agree": 1, "disagree": 0}, "mean_difference": 0.0165, "mean_absolute_difference_as_percent_of_the_mean_size": 2.2, "mean_absolute_difference_in_changes_between_members_as_percent_of_their_mean_size": 6.3}, "PBEsol against r²SCAN+rVV10": {"on_each_member's_sign": {"agree": 2, "disagree": 0}, "on_each_pair's_order": {"agree": 1, "disagree": 0}, "mean_difference": 0.093, "mean_absolute_difference_as_percent_of_the_mean_size": 12.6, "mean_absolute_difference_in_changes_between_members_as_percent_of_their_mean_size": 30.0}, "LDA against r²SCAN+rVV10": {"on_each_member's_sign": {"agree": 2, "disagree": 0}, "on_each_pair's_order": {"agree": 1, "disagree": 0}, "mean_difference": 0.112, "mean_absolute_difference_as_percent_of_the_mean_size": 15.2, "mean_absolute_difference_in_changes_between_members_as_percent_of_their_mean_size": 13.8}, "one-shot HSE06 against r²SCAN+rVV10": {"on_each_member's_sign": {"agree": 2, "disagree": 0}, "on_each_pair's_order": {"agree": 1, "disagree": 0}, "mean_difference": 0.0445, "mean_absolute_difference_as_percent_of_the_mean_size": 6.0, "mean_absolute_difference_in_changes_between_members_as_percent_of_their_mean_size": 31.2}}}, {"quantity": "the solution energy in the middle, against the dopants' and the host's own compounds, in eV for each atom of the first-named dopant", "methods_and_checks": ["Single points, in VASP unless another code is named, on r²SCAN+rVV10 structures that the learned potential PET-MAD searched, at 0 K with static nuclei. One-shot HSE06 is HSE06's energy and levels on r²SCAN+rVV10's orbitals, without self-consistency. Each member is in the lowest form that was found to keep its phase and its dopants' depth, and their sites in those needn't be alike. r²SCAN+rVV10's segregation energies, against 4 estimated from annealed surfaces (Y in ZrO2 and Al2O3, Ca in MgO and Mg in Al2O3): 143% off on average (our mark is 50%), and 3 are too large in size; 4 of 4 have the right sign. This missed our marks. Their trends across dopants, and the solution energies, are unchecked. A search with twice the effort, from another seed, found a lower form, by over 0.05 eV a cell, in 3 of 35 of the dopants' depths that keep their phase. The largest gain was 1.05 eV a cell, or 70% of their mean solution energy."], "members": [{"member": "bare", "note": "Its record lists doubts. With the dopants in the second layer, the O vacancy has ended at or partly at the top face, so the values there include its own segregation.", "r²SCAN+rVV10": 0.818, "r²SCAN": 0.823, "PBEsol": 0.768, "LDA": 0.73, "one-shot HSE06": 0.789}, {"member": "2 × (H2O taken up) on each face", "note": "Its record lists doubts.", "r²SCAN+rVV10": 0.812, "r²SCAN": 0.817, "PBEsol": 0.746, "LDA": 0.704, "one-shot HSE06": 0.786}], "agreement": {"margin": 0.03, "all methods": {"on_each_member's_sign": {"agree": 2, "disagree": 0}, "on_each_pair's_order": {"agree": 0, "disagree": 0, "too_close_to_tell": 1}}, "r²SCAN against r²SCAN+rVV10": {"on_each_member's_sign": {"agree": 2, "disagree": 0}, "on_each_pair's_order": {"agree": 0, "disagree": 0, "too_close_to_tell": 1}, "mean_difference": 0.005, "mean_absolute_difference_as_percent_of_the_mean_size": 0.6, "mean_absolute_difference_in_changes_between_members_as_percent_of_their_mean_size": null}, "PBEsol against r²SCAN+rVV10": {"on_each_member's_sign": {"agree": 2, "disagree": 0}, "on_each_pair's_order": {"agree": 0, "disagree": 0, "too_close_to_tell": 1}, "mean_difference": -0.058, "mean_absolute_difference_as_percent_of_the_mean_size": 7.1, "mean_absolute_difference_in_changes_between_members_as_percent_of_their_mean_size": null}, "LDA against r²SCAN+rVV10": {"on_each_member's_sign": {"agree": 2, "disagree": 0}, "on_each_pair's_order": {"agree": 0, "disagree": 0, "too_close_to_tell": 1}, "mean_difference": -0.098, "mean_absolute_difference_as_percent_of_the_mean_size": 12.0, "mean_absolute_difference_in_changes_between_members_as_percent_of_their_mean_size": null}, "one-shot HSE06 against r²SCAN+rVV10": {"on_each_member's_sign": {"agree": 2, "disagree": 0}, "on_each_pair's_order": {"agree": 0, "disagree": 0, "too_close_to_tell": 1}, "mean_difference": -0.0275, "mean_absolute_difference_as_percent_of_the_mean_size": 3.4, "mean_absolute_difference_in_changes_between_members_as_percent_of_their_mean_size": null}}}, {"quantity": "the solution energy in the top layer, against the dopants' and the host's own compounds, in eV for each atom of the first-named dopant", "methods_and_checks": ["Single points, in VASP unless another code is named, on r²SCAN+rVV10 structures that the learned potential PET-MAD searched, at 0 K with static nuclei. One-shot HSE06 is HSE06's energy and levels on r²SCAN+rVV10's orbitals, without self-consistency. Each member is in the lowest form that was found to keep its phase and its dopants' depth, and their sites in those needn't be alike. r²SCAN+rVV10's segregation energies, against 4 estimated from annealed surfaces (Y in ZrO2 and Al2O3, Ca in MgO and Mg in Al2O3): 143% off on average (our mark is 50%), and 3 are too large in size; 4 of 4 have the right sign. This missed our marks. Their trends across dopants, and the solution energies, are unchecked. A search with twice the effort, from another seed, found a lower form, by over 0.05 eV a cell, in 3 of 35 of the dopants' depths that keep their phase. The largest gain was 1.05 eV a cell, or 70% of their mean solution energy."], "members": [{"member": "bare", "note": "Its record lists doubts. With the dopants in the second layer, the O vacancy has ended at or partly at the top face, so the values there include its own segregation.", "r²SCAN+rVV10": -0.417, "r²SCAN": -0.373, "PBEsol": -0.356, "LDA": -0.434, "one-shot HSE06": -0.366}, {"member": "2 × (H2O taken up) on each face", "note": "Its record lists doubts.", "r²SCAN+rVV10": -0.174, "r²SCAN": -0.146, "PBEsol": -0.117, "LDA": -0.164, "one-shot HSE06": -0.158}], "agreement": {"margin": 0.03, "all methods": {"on_each_member's_sign": {"agree": 2, "disagree": 0}, "on_each_pair's_order": {"agree": 1, "disagree": 0}}, "r²SCAN against r²SCAN+rVV10": {"on_each_member's_sign": {"agree": 2, "disagree": 0}, "on_each_pair's_order": {"agree": 1, "disagree": 0}, "mean_difference": 0.036, "mean_absolute_difference_as_percent_of_the_mean_size": 12.2, "mean_absolute_difference_in_changes_between_members_as_percent_of_their_mean_size": 6.6}, "PBEsol against r²SCAN+rVV10": {"on_each_member's_sign": {"agree": 2, "disagree": 0}, "on_each_pair's_order": {"agree": 1, "disagree": 0}, "mean_difference": 0.059, "mean_absolute_difference_as_percent_of_the_mean_size": 20.0, "mean_absolute_difference_in_changes_between_members_as_percent_of_their_mean_size": 1.6}, "LDA against r²SCAN+rVV10": {"on_each_member's_sign": {"agree": 2, "disagree": 0}, "on_each_pair's_order": {"agree": 1, "disagree": 0}, "mean_difference": -0.0035, "mean_absolute_difference_as_percent_of_the_mean_size": 4.6, "mean_absolute_difference_in_changes_between_members_as_percent_of_their_mean_size": 11.1}, "one-shot HSE06 against r²SCAN+rVV10": {"on_each_member's_sign": {"agree": 2, "disagree": 0}, "on_each_pair's_order": {"agree": 1, "disagree": 0}, "mean_difference": 0.0335, "mean_absolute_difference_as_percent_of_the_mean_size": 11.3, "mean_absolute_difference_in_changes_between_members_as_percent_of_their_mean_size": 14.4}}}, {"quantity": "the change in the top's vacuum level over the bottom's, with the dopants in the top layer, in eV", "methods_and_checks": [{"for": ["bare"], "about": "Single points, in VASP unless another code is named, on r²SCAN+rVV10 structures that the learned potential PET-MAD searched, at 0 K with static nuclei. One-shot HSE06 is HSE06's energy and levels on r²SCAN+rVV10's orbitals, without self-consistency. Each member is in the lowest form that was found to keep its phase and its dopants' depth, and their sites in those needn't be alike. It hasn't been checked against measurements. A search with twice the effort, from another seed, found a lower form, by over 0.05 eV a cell, in 3 of 35 of the dopants' depths that keep their phase. The largest gain was 1.05 eV a cell, or 70% of their mean solution energy. A doped film often has several nearly tied forms, and which is lowest can change the vacuum's step by 1 eV, or as much as its whole size."}, {"for": ["2 × (H2O taken up) on each face"], "about": "Single points, in VASP unless another code is named, on r²SCAN+rVV10 structures that the learned potential PET-MAD searched, at 0 K with static nuclei. One-shot HSE06 is HSE06's energy and levels on r²SCAN+rVV10's orbitals, without self-consistency. Each member is in the lowest form that was found to keep its phase and its dopants' depth, and their sites in those needn't be alike. It hasn't been checked against measurements. A search with twice the effort, from another seed, found a lower form, by over 0.05 eV a cell, in 3 of 35 of the dopants' depths that keep their phase. The largest gain was 1.05 eV a cell, or 70% of their mean solution energy. With hydrogen on the faces, the levels depend on which of several nearly tied arrangements is lowest. In 33 of our first 94 watered films with several forms, those within 0.1 eV of each other differed by over 0.5 eV in the vacuum's step, and by up to 1.9 eV, or 30% of an ionisation energy. A doped film often has several nearly tied forms, and which is lowest can change the vacuum's step by 1 eV, or as much as its whole size."}], "members": [{"member": "bare", "note": "Its record lists doubts. With the dopants in the second layer, the O vacancy has ended at or partly at the top face, so the values there include its own segregation.", "r²SCAN+rVV10": -1.14, "r²SCAN": -1.14, "PBEsol": -1.09, "LDA": -1.1}, {"member": "2 × (H2O taken up) on each face", "note": "Its record lists doubts.", "r²SCAN+rVV10": -0.42, "r²SCAN": -0.43, "PBEsol": -0.38, "LDA": -0.36}], "agreement": {"margin": 0.05, "all methods": {"on_each_member's_sign": {"agree": 2, "disagree": 0}, "on_each_pair's_order": {"agree": 1, "disagree": 0}}, "r²SCAN against r²SCAN+rVV10": {"on_each_member's_sign": {"agree": 2, "disagree": 0}, "on_each_pair's_order": {"agree": 1, "disagree": 0}, "mean_difference": -0.005, "mean_absolute_difference_as_percent_of_the_mean_size": 0.6, "mean_absolute_difference_in_changes_between_members_as_percent_of_their_mean_size": 1.4}, "PBEsol against r²SCAN+rVV10": {"on_each_member's_sign": {"agree": 2, "disagree": 0}, "on_each_pair's_order": {"agree": 1, "disagree": 0}, "mean_difference": 0.045, "mean_absolute_difference_as_percent_of_the_mean_size": 5.8, "mean_absolute_difference_in_changes_between_members_as_percent_of_their_mean_size": 1.4}, "LDA against r²SCAN+rVV10": {"on_each_member's_sign": {"agree": 2, "disagree": 0}, "on_each_pair's_order": {"agree": 1, "disagree": 0}, "mean_difference": 0.05, "mean_absolute_difference_as_percent_of_the_mean_size": 6.4, "mean_absolute_difference_in_changes_between_members_as_percent_of_their_mean_size": 2.8}}}]}